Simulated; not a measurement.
{"formula": "Sb4Se3S3", "space_group": "P2_1/m", "property": "point defect", "of": {"defect": "Se vacancy", "site": ["Se", "2e", 0.817, 0.25, 0.7128]}, "method": {"name": "r²SCAN+rVV10 supercell at one k-point, searched from several starting structures in PBEsol, corrected for its size, and set against HSE06's band edges, with the energies of the states that are stable or nearly so from a larger supercell of 120 atoms", "program": "VASP 6.6.1, with our DFT code for the band edges and the permittivity, and pydefect 0.10.1 for the correction", "known_error": "Seven anion vacancies' levels were 0.6 eV from measured ones on average; formation energies were 0.5 eV off for Schottky and Frenkel pairs, nearly all in halides, and a like calculation of neutral oxygen vacancies was 0.8 eV off; those tests had no larger supercell."}, "notes": ["An element's sites are numbered in the order in which the structure lists them.", "The remaining notes are on the crystal's structure and ground state.", "Without spin–orbit coupling, a narrow gap in r²SCAN+rVV10 of a compound of Sb, Te, Hg or Tl can be too wide as well as too narrow."], "caution": "Some of these results are doubtful; see the notes after them.", "values": {"host_band_gap_eV": 1.54, "stable_charges": [2, 0], "further_charges_may_be_stable": true, "transition_levels": [{"charges": "+2/0", "above_valence_band_eV": 1.02, "below_conduction_band_eV": 0.51}], "formation_energy_with_fermi_level_at_valence_band_top_eV": {"+2": -0.87, "+1": 0.44, "0": 1.18}, "formation_energy_with_fermi_level_in_mid_gap_eV": 0.67, "growth_for_these_energies": {"favours_the_defect": "most", "chemical_potentials_from_elements_at_0_K_eV": {"Se": -0.48}, "in_equilibrium_with": ["elemental Sb", "solid Sb₂S₃ from the Materials Project"]}, "opposite_growth": {"chemical_potentials_from_elements_at_0_K_eV": {"Se": -0.01}, "in_equilibrium_with": ["solid Sb₂S₃ from the Materials Project", "solid SbSe₂ (structure by analogy)"], "adds_to_formation_energy_eV": 0.47}, "capture_of_a_carrier": {"charge_before": 1, "captures": "electron", "zero_phonon_line_eV": 0.8, "relaxation_energy_eV": 0.75, "mean_phonon_energy_meV": 11, "huang_rhys_factor": 70.1, "classical_barrier_to_nonradiative_capture_eV": 0.0, "emission_peak_if_radiative_eV": null, "emission_width_at_300_K_eV": null}}, "structure": {"cell": {"a": 11.366, "b": 3.913, "c": 11.876, "beta": 91}, "sites": [["Sb", "2e", 0.0246, 0.25, 0.3555], ["Sb", "2e", 0.4655, 0.25, 0.858], ["Sb", "2e", 0.6762, 0.25, 0.5312], ["Sb", "2e", 0.8296, 0.25, 0.0269], ["Se", "2e", 0.443, 0.25, 0.3698], ["Se", "2e", 0.697, 0.25, 0.2094], ["Se", "2e", 0.817, 0.25, 0.7128], ["S", "2e", 0.0586, 0.25, 0.8836], ["S", "2e", 0.1237, 0.25, 0.5415], ["S", "2e", 0.3784, 0.25, 0.0462]], "relaxed_in": "r²SCAN+rVV10", "starting_structure": "an ordered model of a disordered alloy, made by putting other elements into a structure from the Materials Project or the Crystallography Open Database and relaxing it with the learned potential PET-OMat"}, "ground_state": {"method": "r²SCAN+rVV10", "program": "our DFT code", "energy_above_hull_meV_per_atom": 1, "magnetic_order": "none"}, "notes_on_the_results": {"notes": ["Charges from +2 to 0 were calculated, in a supercell of 60 atoms whose images lie 11.4 Å apart. There, at one mean-value k-point, away from Γ, VASP relaxed 28 defect structures with PBEsol, and then, with r²SCAN+rVV10, the best at each charge that the defect held. A relaxation stops, often at its first step in the second functional, once it is predicted to gain under 4 meV more in the first or 8 meV in the second, and that gain is counted. One that runs out of steps may have up to 50 meV left. The size correction (after Kumagai and Oba) uses a static permittivity taken as 12 to 94 by axis. In our DFT code's perturbation theory with r²SCAN a polar vibration is too near zero in frequency to fix the permittivity, and that vibration is taken as real and very soft. Each of three sites of Se had its own search through the charges. The numbers here are for the site Se3, on which the defect costs least in r²SCAN+rVV10, to within 0.1 eV, in mid-gap.", "Aligned by the mean electrostatic potential, HSE06's valence-band top lies 0.22 eV below r²SCAN+rVV10's, and its conduction-band bottom 0.18 eV above r²SCAN+rVV10's, whose gap is 1.14 eV with the supercell's settings. These values leave out spin–orbit coupling, which narrows the ground state's gap by 0.04 eV. Unless it is said below, a deep level stays put while those edges move, so its depth changes by that edge's shift.", "With r²SCAN+rVV10, VASP also relaxed the states that are stable or nearly so in a larger supercell, of 120 atoms whose images lie 16.3 Å apart, and corrected them likewise. That changed their energies by 0.00 eV at +2, −0.02 eV at +1 and +0.02 eV at 0. The results include those changes, while the structures, the relaxation that follows a capture and any other state's energy are the first cell's. Counting from the valence-band top, the first cell alone gave (+2/0) at 1.02 eV.", "The level (+2/0) takes more than one electron at once (negative U), and there the charge +1 lies 0.29 eV higher.", "At a charge of +2, its 3 nearest Sb (at first 2.66 to 2.79 Å away) move by 0.2 to 0.6 Å outwards. At a charge of 0, its 3 nearest Sb (at first 2.66 to 2.79 Å away) move by up to 0.3 Å outwards and 0.6 Å inwards.", "These energies put the crystal 1 meV per atom above its competing phases of other formulas, which is within the functional's error, so it is taken as level with them, which narrows the chemical potentials' range or fixes them.", "At a charge of +1 the defect can capture an electron from the conduction-band bottom, which frees 0.80 eV. The atoms then move, by 12.9 amu^½ Å in mass-weighted distance, and give 0.75 eV to phonons, so the emission peaks at 0.05 eV. Of that relaxation, 0.10 eV is the correction for the cell's size, mostly for the ions' polarisation beyond it. The motion and its forces are only those within the cell. By the forces that set off that motion, the phonons' mean energy is 11 meV, and so the Huang–Rhys factor is 70. That makes the band 0.21 eV wide at half its height in the cold, and 0.47 eV at 300 K. The two states' parabolas cross 0.00 eV up, which is the classical barrier to capture without light. Any error in HSE06's gap passes into these energies. This capture is at the level (+1/0), 0.74 eV above the valence-band top and 0.80 eV below the conduction-band bottom. That isn't among the levels above, since the state at a charge of +1 misses being stable by 0.29 eV where it comes nearest. In that state, with one unpaired electron and 47% of the atoms' spin on one Sb, its 3 nearest Sb (at first 2.66 to 2.79 Å away) move by up to 0.6 Å outwards and 0.3 Å inwards. Stiff modes rule the phonons' mean energy, so the Huang–Rhys factor is a lower bound. By these energies so much of what the capture frees goes to phonons that it would hardly give light, so its peak and width are only for information. In our tests in GaN, this method's emission peaks were 0.15 to 0.9 eV too low.", "No run was made at a negative charge, since the search stops where PBEsol shows no level of the defect's own for more electrons, so such a state isn't ruled out.", "The levels on the other sites are only for information, and are from r²SCAN+rVV10's energies in the first supercell, counted from HSE06's valence-band top. On Se2 it costs 0.07 eV more in mid-gap, and has (+2/0) at 1.03 eV. On Se1 it costs 0.17 eV more in mid-gap, and has (+2/0) at 0.99 eV; (0/−2) at 1.10 eV. Another site is within 0.1 eV of the cheapest somewhere in the gap, and its acceptor level may differ from the reported site's by over 0.25 eV, so the real crystal may have both sites' levels.", "With the Fermi level less than 0.43 eV above the valence-band top its energy is below zero, so it would form until it had pushed the Fermi level back."]}, "run_times": {"this_property": ["Our DFT code, r²SCAN single point (20 atoms, 20 k-points): 14 s on 4 vCPUs (AMD EPYC).", "Our DFT code, r²SCAN single point (20 atoms, 84 k-points): 10 s on 16 vCPUs (AMD EPYC).", "Our DFT code, r²SCAN single point with band energies, 4 runs (20 atoms): from 9 s (48 k-points, bands at 4 k-points) to 18 s (20 k-points, bands at 66 k-points) on 16 vCPUs, summing to 48 s.", "Our DFT code, HSE06 single point with band energies (20 atoms, 36 k-points, bands at 8 k-points): 70 min on 32 vCPUs (AMD EPYC).", "Our DFT code, r²SCAN DFPT Γ-point phonons, permittivity and Born charges with their ground state (20 atoms, 48 k-points, 48-point k-mesh for the density and further k-points of its own for the field's response): 5.3 min on 16 vCPUs (AMD EPYC).", "Our DFT code, r²SCAN DFPT Γ-point phonons with their ground state (20 atoms, 162 k-points): 3.2 min on 16 vCPUs (AMD EPYC).", "pydefect, finite-size charge corrections, 29 runs: 2 to 4 s each on 4 vCPUs, summing to 89 s.", "Its runs, timed or not, include those on the perfect crystal, and any on an element, but not those behind its hull of competing phases."]}}